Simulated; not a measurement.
{"formula": "FeCo5Ge3", "space_group": "P6_3/mcm", "property": "magnetic ground state among collinear orders", "method": {"name": "r²SCAN", "program": "dft", "known_error": "On metals of V to Ni other than oxides and halides in our tests, it told rightly whether a magnet has a net moment or is an antiferromagnet in 82 of 96, made strong magnets' net moments 14% too large on average, and gave moments to 13 of 22 that have no magnetic order. Its competing phases and elements may have used any of our builds. Put on one zero, their energies agreed within 0.13 meV per atom in nine of ten, but about one magnetic run in fifty ended in another state."}, "notes": ["The moments are spins alone, and a site's is that within a sphere whose radius is about 0.4 of its atom's shortest bond.", "A label such as Co1 counts that element's sites, in the structure's order.", "Moments that are too large can reverse the polarisation's sign, as they do in iron.", "r²SCAN puts the magnetic metals Cr, Fe and Co too low in energy beside many of their compounds, so one that has been made can seem unstable, most of all where that element is among its competing phases.", "In our tests r²SCAN made most magnetic metals' net moments too large, a few by over half. A weak moment can be several times too large, and even a large one may not be real."], "caution": "Some of these results are doubtful; see the notes after them.", "values": {"magnetic_order": "ferrimagnetic", "kind_of_order_is_decided_in_this_method": true, "net_moment_μB_per_formula_unit": 4.5, "magnetisation_T": 0.5, "site_moments_μB": {"Fe": 2.84, "Co1": [1.46, -1.62], "Co2": 0.68}, "spin_polarisation_at_fermi_level_percent": -36, "list_of_orders": [{"order": "the ground state's order (spins opposed in none of the Fe–Fe pairs at 2.46 Å, none of the Co2–Fe pairs at 2.49 Å, half of the Co1–Co2 pairs at 2.73 Å and half of the Co1–Fe pairs at 4.06 Å)", "energy_meV_per_magnetic_atom": -14.0}, {"order": "parallel spins", "energy_meV_per_magnetic_atom": 0}, {"order": "spins opposed in none of the Fe–Fe pairs at 2.46 Å and all of the Co1–Fe pairs at 4.06 Å (1.5 μB on only 2/5 of the Co)", "energy_meV_per_magnetic_atom": 1.7}, {"order": "spins opposed in all of the Fe–Fe pairs at 2.46 Å and half of the Co1–Fe pairs at 4.06 Å (1.6 μB on only 2/5 of the Co)", "energy_meV_per_magnetic_atom": 29}]}, "structure": {"cell": {"a": 6.984, "c": 4.962}, "sites": [["Fe", "2b", 0, 0, 0], ["Co", "4d", "1/3", "2/3", 0], ["Co", "6g", 0.3132, 0, 0.25], ["Ge", "6g", 0.6461, 0, 0.25]], "relaxed_in": "r²SCAN", "starting_structure": "a calculated one from the Alexandria database"}, "ground_state": {"method": "r²SCAN", "program": "dft", "energy_above_hull_meV_per_atom": 145}, "notes_on_the_results": {"notes": ["By their coarse meshes of k-points, the list's energies can be several meV off.", "The polarisation is averaged over about 0.1 eV, and is negative since it favours the minority spin.", "Spins are parallel out to 2.51 Å, and opposed in half of the Co1–Co2 pairs at 2.70 Å and in none of the Co2–Co2 pairs at 3.31 Å.", "This is the lowest state found from 51 collinear starts. The list's distances and energies, per Fe or Co atom, are from rougher runs with fewer k-points, on the structure relaxed from parallel spins. With the two compared states relaxed and with the full k-points, this state lies 21 meV per Fe or Co atom below parallel spins. The list leaves out further states, from +2.6 up.", "In its magnetic order, a distortion shifts atoms by up to 0.04 Å, which is averaged out in the structure that is given."]}}